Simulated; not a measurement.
{"formula": "CsPbCrF6", "space_group": "Imma", "property": "altermagnetism and spin splitting", "method": {"name": "r²SCAN+U (U = 1 eV on Cr)", "program": "dft", "known_error": "Its classing of a given order agreed with a second analysis for all 137 antiferromagnets in our tests, and r²SCAN overstated the largest splitting by 40% in the one metal that we set against photoemission (Yang et al., arXiv:2405.12575)."}, "notes": ["These values belong to the calculated collinear order, which may well not be the real one, and another order would have others.", "The remaining notes are on the crystal's structure and ground state.", "In our tests on five chlorides and bromides, the gap in r²SCAN with a U was up to 1.5 eV too narrow. We have tested no fluoride, whose gap may be several eV too narrow.", "r²SCAN+U can choose the wrong magnetic order, or give one to a crystal that really has none."], "caution": "Some of these results are doubtful; see the notes after them.", "values": {"is_altermagnet": true, "largest_spin_moment_within_a_sphere_μB": 2.39, "wave_type": "d", "mean_splitting_in_the_top_1_eV_of_filled_states_eV": 0.079, "mean_splitting_in_the_bottom_1_eV_of_empty_states_eV": 0.026, "largest_splitting_in_those_filled_states_eV": 0.33, "is_clearly_below_other_sorts_of_order": false, "best_other_order_less_best_altermagnet_meV_per_magnetic_atom": -0.2}, "structure": {"cell": {"a": 7.504, "b": 8.174, "c": 10.475}, "sites": [["Cs", "4e", 0, 0.25, 0.598], ["Pb", "4a", 0, 0, 0], ["Cr", "4c", 0.25, 0.25, 0.25], ["F", "4e", 0, 0.25, 0.2036], ["F", "4e", 0, 0.25, 0.8821], ["F", "16j", 0.2223, 0.0857, 0.3771]], "relaxed_in": "r²SCAN+U (U = 1 eV on Cr)", "starting_structure": "a calculated one from the Alexandria database"}, "ground_state": {"method": "r²SCAN+U", "program": "dft", "energy_above_hull_meV_per_atom": 9, "magnetic_order": "antiferromagnetic"}, "notes_on_the_results": {"notes": ["In the calculated order, spins are opposed in all of the Cr–Cr pairs at 3.75 Å. The real crystal's pattern can be another.", "It is an altermagnet, of d-wave type. No translation or inversion takes one spin's atoms to the other's, but a twofold rotation does. So the two spins' bands are split, with a sign that changes across two surfaces through Γ. Of the orders that were searched, the best that isn't an altermagnet lies within 0.5 meV per Cr of it, which is too close to rank. That compares the best order of each sort on the structure and k-points of the search's rougher runs, and so leaves out what each gains by relaxing. An order that alternates from cell to cell is no altermagnet. For each of the 4 distinct ways to double the cell, the one that is most like this order was also run, with no atom moved from this order's own relaxed structure. The lowest of those, which alternates across the (001) planes, lies within 0.5 meV per Cr of it, which is too close to rank. The energy that is given for the best other order counts the lowest of the doubled cells too.", "The splittings leave out spin–orbit coupling, and are between each band and the same band of the other spin at its k-point. A mean splitting is over a mesh of 251 k-points that is skewed to keep off the planes where symmetry allows no splitting. The largest splitting found in the top 1 eV of the filled states is 0.33 eV, between −0.44 and −0.12 eV from the valence top, at the zone-boundary point k = (0.5, 0, 0.5). Bands are paired in order of energy, which understates a splitting where they cross. Here k is in the reciprocal axes of the conventional cell."]}, "run_times": {"this_property": ["r²SCAN+U single point with band energies (18 atoms, 5×5×5 k-mesh, bands at 125 k-points, spin-polarised): 42 s on 16 vCPUs (Intel Xeon).", "r²SCAN+U single point, 5 runs (spin-polarised): from 14 s (18 atoms, 4×4×4 k-mesh) to 42 s (36 atoms, 32 k-points) on 16 vCPUs (Intel Xeon), summing to 2.3 min.", "Together these used 48 vCPU-minutes."]}}